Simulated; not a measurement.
{"formula": "InNb3(PO4)6", "space_group": "R3", "property": "electric field gradients and quadrupole couplings", "method": {"name": "r²SCAN", "program": "dft", "known_error": "In our tests on 74 crystals, 83 quadrupole couplings of various elements lay typically 10% from the measured ones, and within 25% four times in five, though small ones can be far off."}, "notes": ["The gradients are for atoms at rest. Vzz is the tensor's principal value of largest size. A coupling is the size of eQVzz/h, for the isotope's tabulated quadrupole moment Q (Stone, IAEA, INDC(NDS)-0833, 2021). A site's number counts its element's sites in the structure's order.", "Spin–orbit coupling is left out, which can move the gradients at and beside In. In our tests it moved some heavy elements' by next to nothing, and Bi's in Bi₂Se₃ by over half.", "The remaining notes are on the crystal's structure and ground state.", "In a wide-gap oxide of Ti, V, Nb, Ta, Mo or W, the gap in r²SCAN is typically 0 to 15% below the measured edge of absorption, by our tests."], "structure": {"cell": {"a": 8.691, "c": 22.374}, "sites": [["In", "3a", 0, 0, 0.0006], ["Nb", "3a", 0, 0, 0.2186], ["Nb", "3a", 0, 0, 0.5009], ["Nb", "3a", 0, 0, 0.7171], ["P", "9b", 0.0019, 0.7181, 0.1087], ["P", "9b", 0.0557, 0.3835, 0.2763], ["O", "9b", 0.0058, 0.8136, 0.4545], ["O", "9b", 0.0174, 0.1902, 0.2689], ["O", "9b", 0.0531, 0.8432, 0.7647], ["O", "9b", 0.0616, 0.8389, 0.0558], ["O", "9b", 0.1588, 0.4811, 0.2199], ["O", "9b", 0.1594, 0.6874, 0.8322], ["O", "9b", 0.1704, 0.4431, 0.6143], ["O", "9b", 0.1803, 0.4631, 0.3307]], "relaxed_in": "r²SCAN", "starting_structure": "a guess, made by putting other elements into another crystal's structure, and relaxing or resizing it with learned potentials"}, "values": {"sites": {"In": {"Vzz_1e21_V_per_m2": 1.05, "asymmetry": 0.0, "Vzz_axis": "along c", "isotope": "115In", "quadrupole_coupling_size_MHz": 19.6, "highest_NQR_line_MHz": 3.27}, "Nb1": {"Vzz_1e21_V_per_m2": -0.29, "asymmetry": 0.0, "isotope": "93Nb", "quadrupole_coupling_size_MHz": 2.23, "highest_NQR_line_MHz": 0.371}, "Nb2": {"Vzz_1e21_V_per_m2": 2.66, "asymmetry": 0.0, "isotope": "93Nb", "quadrupole_coupling_size_MHz": 20.6, "highest_NQR_line_MHz": 3.43}, "Nb3": {"Vzz_1e21_V_per_m2": 2.1, "asymmetry": 0.0, "isotope": "93Nb", "quadrupole_coupling_size_MHz": 16.2, "highest_NQR_line_MHz": 2.7}, "P1": {"Vzz_1e21_V_per_m2": -3.04, "asymmetry": 0.28}, "P2": {"Vzz_1e21_V_per_m2": -3.31, "asymmetry": 0.29}, "O1": {"Vzz_1e21_V_per_m2": 9.28, "asymmetry": 0.06, "isotope": "17O", "quadrupole_coupling_size_MHz": 5.75, "highest_NQR_line_MHz": 1.72}, "O2": {"Vzz_1e21_V_per_m2": 9.31, "asymmetry": 0.07, "isotope": "17O", "quadrupole_coupling_size_MHz": 5.76, "highest_NQR_line_MHz": 1.73}, "O3": {"Vzz_1e21_V_per_m2": 9.49, "asymmetry": 0.07, "isotope": "17O", "quadrupole_coupling_size_MHz": 5.87, "highest_NQR_line_MHz": 1.76}, "O4": {"Vzz_1e21_V_per_m2": 9.71, "asymmetry": 0.15, "isotope": "17O", "quadrupole_coupling_size_MHz": 6.01, "highest_NQR_line_MHz": 1.8}, "O5": {"Vzz_1e21_V_per_m2": 9.67, "asymmetry": 0.12, "isotope": "17O", "quadrupole_coupling_size_MHz": 5.99, "highest_NQR_line_MHz": 1.79}, "O6": {"Vzz_1e21_V_per_m2": 9.88, "asymmetry": 0.04, "isotope": "17O", "quadrupole_coupling_size_MHz": 6.12, "highest_NQR_line_MHz": 1.83}, "O7": {"Vzz_1e21_V_per_m2": 10.1, "asymmetry": 0.15, "isotope": "17O", "quadrupole_coupling_size_MHz": 6.22, "highest_NQR_line_MHz": 1.86}, "O8": {"Vzz_1e21_V_per_m2": 9.8, "asymmetry": 0.12, "isotope": "17O", "quadrupole_coupling_size_MHz": 6.07, "highest_NQR_line_MHz": 1.82}}}, "ground_state": {"method": "r²SCAN", "program": "dft", "energy_above_hull_meV_per_atom": 0, "magnetic_order": "none"}, "notes_on_the_results": {"notes": ["By Löwdin's projections, In's p orbital along the axis of Vzz holds 0.36 electrons, and the two across it 0.36 each on average. These counts move charge from anions to cations, so they compare only between sites with like neighbours, and to about 0.03 electron. In our tests an imbalance of under 0.2 electron followed the gradient poorly."]}, "run_times": {"this_property": ["r²SCAN single point with electric field gradients (34 atoms, 98 k-points): 16 s on 16 vCPUs (AMD EPYC).", "r²SCAN single point (34 atoms, 98 k-points): 28 s on 16 vCPUs (AMD EPYC).", "Together these used 12 vCPU-minutes."]}}